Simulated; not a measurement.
{"material": "amorphous SiO₂/largely crystalline HfO₂ with an oxide layer of 75% Ge and 25% Al", "family": "dipole layers between amorphous silica and largely crystalline hafnia", "design": {"dopant": "Ge", "codopant": "Al", "share": 25}, "added_cations_1e14_per_cm2": {"Al": 1.81, "Ge": 5.44}, "method": "Learned potentials made this structure. NEP89 quenched the two films, and PET-MAD relaxed them, and then, with every mass set to 25 u, melted the middle of the stack at 5000 K, held it at 3200 K for 4.5 ps, cooled it to 1400 K in 9 ps and then to 100 K, and relaxed it. r²SCAN at 500 eV (PAW, Γ point, dipole correction) then relaxed it for up to 12 steps, towards 0.12 eV/Å. Atoms tagged 0 stayed where the potentials put them, and those tagged 2 moved as one body. The undoped stacks' and crystalline oxides' values were calculated beforehand in the DFT code, with the same PAW files. A threshold shift is the vacuum step of a blank, which is the same stack with a layer of HfO₂, less this stack's.", "check_against_measurements": "This method missed its check: for six elements, differences between mean shifts were 0.32 V off, where 0.25 was allowed and predicting no change gives 0.44. That supports a large change's direction, and not its size. The other quantities are unchecked. Measured with Al alone, in other stacks: +40 mV for each 10¹⁴/cm² (Suarez-Segovia et al., IEEE Electron Device Letters), and +0.12 V for 0.56 nm of its oxide (Zheng et al., IEEE Transactions on Electron Devices, 2022). No measured shift was compared for Ge.", "limits": "There is no silicon channel, gate metal or fixed charge, and the layer was put at the interface by hand. The potentials have no explicit long-range electrostatics. PET-MAD's energies favour large dipoles more than r²SCAN's do, so it probably exaggerates differences between layers. The slab's free faces can set its gap. The melt's height is fixed by an assumed volume for each oxide, which the added thickness mostly repeats.", "note": "This is one small glass. Its step scatters from glass to glass by 0.6 to 1.2 V, depending on the layer, so only the mean of many is a prediction. A state's shares are as the DFT code divides it among the atoms, and another division would give other shares.", "zero_of_the_shifts": "The blank only adds HfO₂ to HfO₂, which should shift nothing, yet its vacuum step lies 0.26 ± 0.05 V from that of the stack with no layer, for an unknown cause. So the zero of these shifts is unsure by about that much, and those from the blank were mostly more negative than the measured ones.", "threshold_shift_of_all_cells_V": {"mean": 0.017, "standard_error": 0.077, "cells": 126, "mean_from_the_stack_with_no_layer": 0.277}, "r2SCAN": {"vacuum_step_hafnia_less_silica_eV": -1.812, "slab_gap_eV": 4.217, "highest_filled_state_shares": {"O": 0.95, "Si": 0.01, "Hf": 0.03, "Ge": 0.01, "Al": 0.0}, "lowest_empty_state_shares": {"O": 0.48, "Si": 0.0, "Hf": 0.46, "Ge": 0.05, "Al": 0.0}, "threshold_shift_V": 0.424, "largest_force_left_eV_per_angstrom": 0.712, "dopants": {"Al": {"effective_coordination_number": 4.11, "oxygen_bond_angstrom": 1.794, "share_of_its_oxygens_on_Si": 0.22, "share_of_its_oxygens_on_Hf": 0.56}, "Ge": {"effective_coordination_number": 4.14, "oxygen_bond_angstrom": 1.781, "share_of_its_oxygens_on_Si": 0.17, "share_of_its_oxygens_on_Hf": 0.74}}, "Si_O_Si_bridges": 44, "oxygens_on_one_Si": 8, "O_O_bonds": 0}, "structure_from_the_learned_potentials": {"cell_angstrom": [10.5, 10.5, 29.0], "elements": "O O O Si O O Si Si O O O O O O Si O O Si Si O O O Si O O Si Si Si Si O O O Si Si O O O O O O O O O Si O Si O O O O O O Si Si Si O Si O Si O Si O O Si O Si Si O O O O O O O Hf O O O Hf O O O Hf O O O O Hf Hf Hf O Hf Hf Hf O Hf Hf O Hf O Hf Hf O O O Hf Hf O O O O O Hf O O O Hf O O O Hf Hf O Hf O Hf Hf O O O O O O O O O Hf O O O O O O O O O Ge O Ge Ge O Ge Ge Ge O O O O O O O O O O Al O Al", "tags": "00101011101100111000011000001111010101111000110011001100011111110000110021212221121112122211212111211121221221111212221222212111111222112222121211111111111111111111111", "positions_angstrom": [[1.993, 1.491, 8.863], [4.124, 2.274, 7.467], [1.734, 9.574, 11.959], [9.264, 4.665, 5.942], [8.663, 9.261, 10.317], [5.684, 2.677, 5.435], [4.934, 10.47, 9.5], [2.795, 5.111, 10.136], [8.19, 1.186, 10.007], [8.797, 4.752, 7.497], [7.045, 8.374, 12.217], [1.363, 5.747, 9.632], [2.145, 7.383, 7.927], [10.11, 0.345, 8.619], [5.586, 5.353, 9.834], [9.803, 8.359, 12.369], [3.076, 3.534, 9.818], [0.971, 0.713, 7.856], [4.201, 2.12, 5.861], [4.209, 0.537, 5.499], [8.827, 8.846, 5.952], [5.491, 4.09, 10.823], [8.676, 10.414, 9.198], [0.707, 1.694, 6.573], [6.186, 9.282, 5.931], [2.077, 8.446, 6.694], [9.853, 7.606, 6.262], [4.667, 9.713, 6.32], [5.66, 2.552, 11.26], [4.332, 8.278, 11.833], [1.894, 2.286, 12.845], [6.575, 4.842, 8.669], [0.854, 7.152, 8.891], [9.142, 0.088, 14.282], [7.365, 2.613, 7.566], [4.079, 5.797, 9.387], [4.688, 10.034, 7.908], [3.608, 10.333, 10.443], [1.565, 7.135, 12.363], [0.648, 8.19, 10.087], [3.74, 10.335, 13.295], [10.065, 7.369, 7.888], [2.804, 2.816, 5.288], [7.881, 3.848, 8.484], [5.433, 1.488, 9.982], [8.506, 2.43, 10.954], [1.689, 9.894, 7.299], [1.978, 3.761, 7.565], [1.13, 4.963, 13.552], [6.152, 6.677, 10.563], [3.549, 8.567, 6.019], [7.71, 10.076, 7.955], [3.345, 9.6, 11.859], [2.364, 5.924, 13.024], [2.926, 2.761, 8.434], [8.186, 3.61, 5.269], [1.425, 3.113, 6.179], [5.935, 9.316, 10.051], [8.448, 9.125, 11.923], [8.402, 10.483, 12.823], [5.83, 8.13, 11.165], [9.872, 2.451, 11.763], [7.182, 2.522, 11.85], [0.763, 8.31, 11.699], [9.304, 6.249, 5.526], [7.235, 2.443, 5.944], [7.643, 9.903, 6.345], [7.726, 0.898, 5.653], [8.613, 3.65, 9.881], [2.994, 5.159, 11.745], [0.268, 4.088, 5.609], [0.856, 7.983, 5.71], [8.272, 4.778, 23.678], [9.168, 8.185, 20.132], [1.728, 3.026, 23.302], [0.189, 1.414, 16.995], [8.269, 1.279, 23.674], [0.256, 10.027, 21.917], [9.642, 8.276, 22.204], [7.225, 2.627, 17.566], [6.706, 10.178, 17.317], [0.254, 3.028, 21.915], [8.122, 9.864, 19.634], [4.9, 8.453, 15.599], [9.416, 4.908, 20.135], [2.979, 10.033, 21.719], [9.21, 10.054, 17.955], [1.728, 10.026, 23.305], [1.728, 6.525, 23.298], [6.979, 6.526, 23.306], [6.956, 4.552, 19.485], [3.154, 2.968, 19.53], [4.394, 8.278, 22.201], [5.64, 1.149, 18.217], [3.022, 8.278, 23.671], [2.96, 10.11, 19.584], [7.786, 6.626, 19.628], [6.725, 8.45, 19.426], [6.975, 3.026, 23.303], [1.235, 9.644, 18.807], [8.111, 2.934, 19.615], [0.08, 5.053, 18.485], [0.579, 1.277, 23.731], [2.342, 8.708, 15.316], [3.022, 4.776, 23.669], [9.642, 1.276, 22.203], [3.462, 1.95, 13.935], [5.831, 8.28, 23.731], [5.504, 3.025, 21.913], [2.718, 3.219, 15.293], [9.589, 1.059, 19.984], [1.769, 1.496, 19.342], [9.211, 2.576, 16.46], [2.981, 6.528, 21.715], [4.018, 0.808, 15.578], [5.507, 6.528, 21.916], [4.39, 1.276, 22.203], [0.581, 4.779, 23.728], [9.484, 6.412, 14.976], [8.23, 10.027, 21.72], [6.977, 10.027, 23.303], [9.64, 4.777, 22.203], [8.272, 8.276, 23.676], [5.531, 8.329, 17.562], [0.581, 8.274, 23.729], [5.992, 4.518, 17.611], [3.199, 6.573, 19.421], [9.624, 3.165, 18.425], [10.215, 4.42, 16.549], [4.261, 1.274, 20.034], [8.316, 0.999, 15.415], [8.229, 6.527, 21.72], [0.257, 6.526, 21.909], [5.83, 4.776, 23.728], [6.946, 1.168, 19.726], [1.318, 6.372, 19.265], [4.393, 4.776, 22.199], [5.828, 1.276, 23.729], [2.975, 3.022, 21.716], [3.021, 1.278, 23.679], [4.003, 4.799, 20.027], [8.226, 3.03, 21.719], [3.592, 7.359, 17.57], [5.508, 10.028, 21.91], [0.077, 0.766, 14.014], [3.895, 8.32, 20.107], [8.316, 6.459, 16.28], [7.462, 7.967, 16.551], [3.741, 9.674, 15.063], [0.236, 2.333, 13.255], [9.023, 6.35, 17.96], [0.259, 0.606, 18.566], [2.764, 4.398, 16.504], [0.177, 5.108, 14.985], [4.757, 2.306, 12.556], [4.352, 10.038, 18.128], [4.612, 2.904, 18.065], [2.047, 4.024, 18.108], [6.058, 6.445, 18.285], [7.336, 5.01, 16.194], [9.175, 9.222, 15.093], [3.367, 6.344, 14.184], [1.712, 5.83, 16.114], [9.924, 3.345, 14.497], [8.23, 9.69, 16.488], [4.341, 5.097, 16.602], [3.095, 7.151, 15.771]]}, "structure_after_r2SCAN": {"cell_angstrom": [10.5, 10.5, 29.0], "elements": "O O O Si O O Si Si O O O O O O Si O O Si Si O O O Si O O Si Si Si Si O O O Si Si O O O O O O O O O Si O Si O O O O O O Si Si Si O Si O Si O Si O O Si O Si Si O O O O O O O Hf O O O Hf O O O Hf O O O O Hf Hf Hf O Hf Hf Hf O Hf Hf O Hf O Hf Hf O O O Hf Hf O O O O O Hf O O O Hf O O O Hf Hf O Hf O Hf Hf O O O O O O O O O Hf O O O O O O O O O Ge O Ge Ge O Ge Ge Ge O O O O O O O O O O Al O Al", "tags": "00101011101100111000011000001111010101111000110011001100011111110000110021212221121112122211212111211121221221111212221222212111111222112222121211111111111111111111111", "positions_angstrom": [[1.993, 1.491, 8.863], [4.124, 2.274, 7.467], [1.836, 9.136, 12.196], [9.264, 4.665, 5.942], [8.62, 9.179, 10.225], [5.684, 2.677, 5.435], [4.882, 10.349, 9.539], [2.779, 5.105, 10.03], [8.158, 1.147, 9.996], [8.797, 4.752, 7.497], [7.036, 8.193, 12.157], [1.337, 5.714, 9.56], [2.145, 7.383, 7.927], [10.11, 0.345, 8.619], [5.545, 5.22, 9.786], [9.707, 8.382, 12.352], [3.016, 3.507, 9.838], [0.971, 0.713, 7.856], [4.201, 2.12, 5.861], [4.209, 0.537, 5.499], [8.827, 8.846, 5.952], [5.423, 3.944, 10.758], [8.678, 10.396, 9.18], [0.707, 1.694, 6.573], [6.186, 9.282, 5.931], [2.077, 8.446, 6.694], [9.853, 7.606, 6.262], [4.667, 9.713, 6.32], [5.663, 2.451, 11.297], [4.354, 8.056, 11.845], [1.986, 1.783, 12.86], [6.562, 4.793, 8.633], [0.854, 7.152, 8.891], [8.836, 0.053, 14.122], [7.365, 2.613, 7.566], [4.081, 5.695, 9.236], [4.688, 10.034, 7.908], [3.567, 10.154, 10.527], [1.032, 6.692, 12.42], [0.674, 8.137, 10.139], [3.835, 10.07, 13.409], [10.065, 7.369, 7.888], [2.804, 2.816, 5.288], [7.881, 3.848, 8.484], [5.386, 1.338, 10.076], [8.524, 2.383, 10.935], [1.689, 9.894, 7.299], [1.978, 3.761, 7.565], [1.432, 4.496, 13.53], [6.129, 6.502, 10.548], [3.549, 8.567, 6.019], [7.71, 10.076, 7.955], [3.396, 9.366, 11.938], [2.281, 5.782, 12.935], [2.926, 2.761, 8.434], [8.186, 3.61, 5.269], [1.425, 3.113, 6.179], [5.864, 9.149, 10.021], [8.356, 9.053, 11.817], [8.157, 10.433, 12.633], [5.821, 7.953, 11.126], [9.941, 2.332, 11.678], [7.203, 2.511, 11.842], [0.662, 8.104, 11.766], [9.304, 6.249, 5.526], [7.235, 2.443, 5.944], [7.643, 9.903, 6.345], [7.726, 0.898, 5.653], [8.62, 3.616, 9.875], [3.061, 5.32, 11.603], [0.268, 4.088, 5.609], [0.856, 7.983, 5.71], [8.187, 4.173, 23.603], [9.114, 7.571, 20.073], [1.643, 2.42, 23.227], [-0.093, 0.851, 16.848], [8.184, 0.674, 23.598], [0.171, 9.421, 21.841], [9.558, 7.67, 22.128], [7.179, 2.035, 17.479], [6.689, 9.538, 17.129], [0.169, 2.422, 21.839], [8.078, 9.247, 19.547], [4.886, 7.966, 15.547], [9.384, 4.401, 20.081], [2.894, 9.428, 21.643], [9.171, 9.342, 17.871], [1.643, 9.421, 23.229], [1.644, 5.92, 23.222], [6.894, 5.921, 23.23], [6.941, 3.914, 19.414], [3.146, 2.386, 19.455], [4.309, 7.673, 22.125], [5.571, 0.531, 17.95], [2.938, 7.673, 23.595], [2.926, 9.511, 19.487], [7.798, 5.975, 19.554], [6.701, 7.82, 19.292], [6.89, 2.42, 23.227], [1.178, 9.144, 18.718], [8.052, 2.251, 19.502], [0.092, 4.522, 18.466], [0.494, 0.672, 23.655], [2.393, 8.581, 15.583], [2.938, 4.17, 23.593], [9.557, 0.671, 22.127], [3.55, 1.631, 13.99], [5.746, 7.675, 23.655], [5.419, 2.42, 21.837], [2.572, 2.681, 15.409], [9.51, 0.497, 19.854], [1.703, 1.026, 19.102], [9.128, 2.298, 16.303], [2.896, 5.923, 21.639], [4.362, 0.474, 15.707], [5.422, 5.923, 21.84], [4.305, 0.67, 22.127], [0.496, 4.174, 23.653], [9.648, 5.925, 14.942], [8.145, 9.422, 21.644], [6.892, 9.421, 23.227], [9.555, 4.172, 22.128], [8.188, 7.671, 23.601], [5.559, 7.667, 17.471], [0.496, 7.668, 23.654], [6.06, 3.862, 17.498], [3.11, 5.943, 19.366], [9.546, 2.701, 18.344], [10.416, 3.96, 16.518], [4.165, 0.658, 19.949], [8.081, 1.221, 14.969], [8.144, 5.921, 21.645], [0.172, 5.921, 21.833], [5.745, 4.171, 23.652], [6.858, 0.505, 19.525], [1.233, 5.932, 19.249], [4.308, 4.171, 22.123], [5.743, 0.671, 23.654], [2.89, 2.417, 21.64], [2.936, 0.673, 23.603], [3.987, 4.212, 20.009], [8.141, 2.425, 21.643], [3.658, 6.688, 17.489], [5.424, 9.422, 21.834], [-0.104, 0.431, 13.826], [3.814, 7.71, 20.017], [8.456, 5.801, 16.207], [7.504, 7.265, 16.362], [3.872, 9.372, 15.178], [0.299, 1.971, 13.149], [9.076, 5.81, 17.902], [0.183, 0.08, 18.395], [2.861, 4.003, 16.453], [0.39, 4.638, 14.925], [4.795, 2.206, 12.638], [4.339, 9.385, 18.046], [4.628, 2.355, 18.045], [2.206, 3.748, 18.115], [6.184, 5.791, 18.098], [7.611, 4.268, 16.172], [8.819, 9.176, 14.922], [3.231, 6.404, 14.042], [1.854, 5.436, 16.003], [10.084, 3.04, 14.395], [8.199, 8.922, 16.446], [4.53, 4.393, 16.328], [3.039, 6.91, 15.725]]}, "run_times": ["melt and quench of 2 cells with the learned potential PET-MAD, 64 runs (167 atoms): 1,915 to 5,042 s each on 4 vCPUs (AMD EPYC, Intel Xeon).", "r²SCAN relaxation, 128 runs (167 atoms): 102 to 1,306 s each on 16 vCPUs (AMD EPYC, Intel Xeon).", "HSE06 single point, 4 runs (167 atoms): 376 to 426 s each on 16 vCPUs (AMD EPYC)."]}